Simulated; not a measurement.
{"formula": "GaTe", "space_group": "C2/m", "property": "sound speeds, the Debye temperature, and rough estimates of the thermal conductivity", "method": {"name": "Christoffel's equation for sound, starting from the crystal as relaxed in vdW-DF-cx", "program": "VASP 6.6.1", "run_in": "vdW-DF-cx", "by_quantity": ["Debye temperature, longitudinal speed of sound, transverse speed of sound: vdW-DF-cx, from the elastic constants"], "in_general": "The elastic constants, from strained cells in the ground state's own method, give the speeds and the Debye temperature. Cahill's model gives the conductivity of a glass, and Slack's formula a rough one for the crystal, with no scattering calculated and the anharmonicity guessed from Poisson's ratio. In our test on 51 measured crystals, with r²SCAN's elastic constants, Slack's was typically off by a factor of 2.6, either way. The ground state's own program gives the stresses. Our own scripts fit the elastic constants to them, and apply the published formulas."}, "values": {"longitudinal_sound_speed_of_a_polycrystal_in_km/s": 2.85, "shear_sound_speed_of_a_polycrystal_in_km/s": 1.67, "Debye_mean_of_the_sound_speeds_in_km/s": 1.76, "highest_sound_speed_in_any_direction_in_km/s": 3.68, "lowest_sound_speed_in_any_direction_in_km/s": 1.16, "acoustic_impedance_of_a_polycrystal_in_MRayl": 15.7, "Debye_temperature_from_the_elastic_constants_in_K": 169, "least_lattice_thermal_conductivity_at_300_K_by_Cahill's_model_in_W/(m_K)": 0.35, "lattice_thermal_conductivity_at_300_K_by_Slack's_formula_in_W/(m_K)": 1.5}, "structure": {"cell": {"a": 17.222, "b": 4.102, "c": 10.406, "beta": 103.35}, "sites": [["Ga", "4i", 0.0635, 0, 0.0824], ["Ga", "4i", 0.258, 0, 0.7006], ["Ga", "4i", 0.3633, 0, 0.5798], ["Te", "4i", 0.0381, 0, 0.3297], ["Te", "4i", 0.3443, 0, 0.3187], ["Te", "4i", 0.3415, 0, 0.9518]], "relaxed_in": "vdW-DF-cx", "starting_structure": "a measured one from the Crystallography Open Database"}, "notes_on_the_results": {"notes": ["Sound, from the elastic constants by VASP's vdW-DF-cx: in a polycrystal 2.85 km/s lengthwise and 1.67 in shear, from a bulk modulus of 24.1 GPa, a shear modulus of 15.4 GPa and a density of 5.50 g/cm³. Its acoustic impedance is 15.7 MRayl.", "The three waves' speeds in km/s are 2.53, 2.08 and 1.28 along a; 3.66, 2.24 and 1.16 along b; 3.35, 1.28 and 1.23 along c. Over all directions they range from 1.16 to 3.68.", "Debye temperature: 169 K, from a mean speed of 1.76 km/s, which is over the single crystal's directions and weights the slowest waves most.", "Cahill's model gives 0.35 W/(m K) at 300 K for the conductivity that its lattice would have as a glass, which is roughly the least that it could have.", "Slack's formula gives 1.5 W/(m K) at 300 K, for 12 atoms in the primitive cell and a Grüneisen parameter of 1.44, which is only guessed from Poisson's ratio, 0.24. No scattering of phonons was calculated."]}, "run_times": {"this_calculation": ["The learned potential PET-OMat, finite-difference Hessian to precondition DFT's relaxation, 9 runs (12 atoms): 9 to 12 s each on 4 vCPUs, summing to 97 s.", "VASP, vdW-DF-cx relaxation in a fixed cell for the elastic constants, 9 runs (12 atoms, 160 k-points): from 4.2 min (2 steps) to 11 min (3 steps) on 16 vCPUs, summing to 72 min.", "VASP, vdW-DF-cx single point for the elastic constants (12 atoms, 160 k-points): 3.3 min on 16 vCPUs (Intel Xeon).", "Together these used 20 vCPU-hours."]}}